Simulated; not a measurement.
{"formula": "LuOsH5", "space_group": "Cmcm", "property": "Mössbauer parameters", "of": {"nucleus": "189Os"}, "method": {"name": "r²SCAN", "program": "dft", "known_error": "These runs use's own PAW data, which differ from the ground state's."}, "notes": ["The parameters are for atoms at rest. Velocities are for the γ ray of 36.2 keV. The coupling is eQVzz, for the ground level's tabulated quadrupole moment Q of +860 mb (Stone, IAEA, INDC(NDS)-0833, 2021).", "The isomer shift is against a source of ¹⁸⁹Ir, from the density at the nucleus by a straight line that is fitted to the measured shifts of 5 sites. So few sites, none of them in an alloy, make the known error itself unsure, and three of them are complex ions, which we calculated in salts of our own choice. We haven't compared this nucleus's calculated couplings with measured ones.", "Spin–orbit coupling is left out, which can move the gradients at and beside Lu and Os. In our tests it moved some heavy elements' by next to nothing, and Bi's in Bi₂Se₃ by over half.", "The remaining notes are on the crystal's structure and ground state.", "The gap in r²SCAN is typically 20 to 30% too narrow, by our tests.", "With spin–orbit coupling a gap in r²SCAN is usually too narrow, so it needn't be nearer the real one than the gap without."], "values": {"sites": {"Os": {"isomer_shift_mm_per_s": 0.5, "quadrupole_coupling_mm_per_s": 25.52, "Vzz_1e21_V_per_m2": 35.8, "asymmetry": 0.03, "Vzz_axis": "at 82° to its shortest bond (to H)"}}}, "structure": {"cell": {"a": 4.672, "b": 8.231, "c": 6.041}, "sites": [["Lu", "4c", 0, 0.3267, 0.25], ["Os", "4a", 0, 0, 0], ["H", "4c", 0, 0.8849, 0.25], ["H", "16h", 0.2322, 0.3718, 0.5644]], "relaxed_in": "r²SCAN", "starting_structure": "a guess, made by putting other elements into another crystal's structure, and relaxing or resizing it with learned potentials"}, "ground_state": {"method": "r²SCAN", "program": "dft", "energy_above_hull_meV_per_atom": 0, "magnetic_order": "none"}, "notes_on_the_results": {"notes": ["By Löwdin's projections in the DFT code, Os's d orbitals hold 7.23 electrons, and dxy + dx²−y² − (dxz + dyz)/2 − dz² is +0.06, with z along the axis of Vzz. These counts move charge from anions to cations, so they compare only between sites with like neighbours, and to about 0.03 electron. A positive imbalance makes Vzz more positive, but uneven p orbitals, which aren't counted, often outweigh it."]}, "run_times": {"this_property": ["r²SCAN single point with electric field gradients (14 atoms, 384 k-points): 25 s on 4 vCPUs (Intel Xeon).", "r²SCAN single point (14 atoms, 384 k-points): 23 s on 4 vCPUs (Intel Xeon).", "Together these used 3.2 vCPU-minutes."]}}